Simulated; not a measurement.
{"formula": "Ti9SnO20", "space_group": "C2/m", "property": "refractive index and optical absorption", "method": {"name": "r²SCAN by independent particles, moved to HSE06's gap, without excitons, local fields, phonons or spin–orbit coupling", "program": "dft", "known_error": "In our tests on 54 crystals with direct gaps over 1.2 eV, it missed the refractive index measured below the gap by 3% on average, while Abbe numbers were about a quarter too high, and absorption near the edge was often only half the measured."}, "notes": ["But for a few atoms, the crystal's cell is nearly 5 copies of a smaller one. The smaller cell's bands and phonon branches are folded into this one's zone, so a gap may be direct, or a state or mode lie at Γ, only by that folding.", "The onsets share the error of HSE06's gap. In our tests on 25 oxides of early transition metals to which it gave 2 to 4 eV, HSE06 missed the measured gap, mostly an edge of absorption, by 0.4 eV on average, and was usually too wide.", "The remaining notes are on the crystal's structure and ground state.", "The gap in r²SCAN is typically 20 to 30% too narrow, by our tests."], "structure": {"cell": {"a": 13.591, "b": 6.521, "c": 7.188, "beta": 94.26}, "sites": [["Ti", "2a", 0, 0, 0], ["Ti", "4i", 0.2007, 0, 0.189], ["Ti", "4i", 0.2067, 0, 0.6928], ["Ti", "4i", 0.4005, 0, 0.4037], ["Ti", "4i", 0.3999, 0, 0.906], ["Sn", "2c", 0, 0, 0.5], ["O", "4g", 0, 0.3058, 0], ["O", "4i", 0.0625, 0, 0.2503], ["O", "4i", 0.139, 0, 0.9441], ["O", "4i", 0.2603, 0, 0.4545], ["O", "4i", 0.3383, 0, 0.1401], ["O", "4i", 0.4611, 0, 0.6543], ["O", "8j", 0.1054, 0.201, 0.6063], ["O", "8j", 0.1989, 0.3051, 0.1995]], "relaxed_in": "r²SCAN", "starting_structure": "a calculated one from the Materials Project"}, "values": {"refractive_index_at_long_wavelengths": 2.38, "electronic_permittivity": 5.65, "refractive_index_at_589_nm": 2.48, "refractive_index_at_589_nm_by_polarisation": {"at 25° from c": 2.41, "along b": 2.43, "at 29° from a": 2.61}, "birefringence_at_long_wavelengths": 0.183, "birefringence_at_589_nm": 0.198, "abbe_number": 17, "onset_of_direct_absorption_at_1_per_μm_eV": 4.0, "onset_above_band_gap_eV": 0.56, "onset_of_direct_absorption_at_10_per_μm_eV": 4.29, "direct_absorption_at_589_nm_per_μm": 0, "efficiency_of_an_ideal_solar_cell_0.5_μm_thick_by_direct_absorption_percent": 0.2}, "ground_state": {"method": "r²SCAN", "program": "dft", "energy_above_hull_meV_per_atom": 23, "magnetic_order": "none"}, "notes_on_the_results": {"notes": ["Every transition is moved up by 1.19 eV, which makes the least direct gap 3.52 eV, as in HSE06. The band gap in HSE06 is 3.44 eV, and without phonons nothing is absorbed between the two.", "The transition across r²SCAN's least direct gap, at Γ, is forbidden or nearly so: its Kane energy 2|p|²/m is under 0.01 eV. The first transition at that point whose mean Kane energy is 1 eV or more lies 0.90 eV higher.", "Direct absorption that is under 1 per μm, but can still matter in a thick piece, begins at the least direct gap of 3.52 eV.", "Some polarisation reaches 1 per μm at 3.81 eV, and at 4.04 eV all of them do, a spread of 0.22 eV. The first polarisation lies at 37° from c and the last along b, 90° apart.", "Up to 11 eV, the mean ε₂, smoothed, has peaks of 9.3 at 5.0 eV and 8.2 at 9.2 eV."]}, "run_times": {"this_property": ["HSE06 single point with band energies (30 atoms, 36 k-points, bands at 4 k-points): 2.1 min on 16 vCPUs (AMD EPYC).", "r²SCAN single point with independent-particle optics, 2 runs (30 atoms, 50 k-points): 27 s (1 k-point for the optics, 85 empty bands) and 7.8 min (121 empty bands) on 4 vCPUs (AMD EPYC).", "Together these used 67 vCPU-minutes."]}}